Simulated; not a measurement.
{"material": "amorphous Ca₀.₈B₀.₂O₁.₁ on GaN", "family": "amorphous insulators on GaN and silicon carbide", "design": {"channel": "GaN", "host": "Ca", "guest": "B", "share": 0.2, "nitrogen": 0}, "what": "one periodic stack of amorphous Ca₀.₈B₀.₂O₁.₁ and GaN(0001), with two interfaces", "formula": "Ca48Ga120B12H18N120O75", "method": "Quenched from the melt with the learned potential PET-MAD, and partly relaxed in r²SCAN with the channel's inner planes held. The barriers use this stack's line-up, HSE06 edges for the channel, and dielectric-dependent PBE0 edges for the vibrating glass. The channel is two mirrored halves, whose backs are capped with hydrogen and face each other across a gap.", "check_against_measurements": {"summary": "Barriers for holes were compared with 18 photoemission values from three groups, mostly of simple oxides on GaN. A change of insulator within one group's values was 0.63 eV off, against 1.03 eV for predicting no change, but among the metal oxides alone it was hardly better than predicting no change. Barriers for electrons failed the same check (1.6 eV off, no better than no change), and oxynitrides, the interface's own dipole and the other properties are unchecked.", "properties": {"barrier for holes": {"bar": "missed, with an error in a change of 0.63 eV, where 0.5 was allowed and predicting no change gives 1.03", "least_change_taken_as_resolved": "0.65 eV"}}, "failed": {"barrier for electrons": "an error in a change of 1.63 eV, against a bar of 0.50 and 1.60 for predicting no change"}}, "known_limit": "Against 12 measured cases on GaN and SiC, ten of this method's conduction edges were within about 0.8 eV, as often high as low. MgO's was about 3 eV too low, and that of an oxide of Al and Ti 1.5 eV too high. So a change in the barrier for electrons between insulators was no better than predicting none.", "caveats": ["By our own rule, a cell is partly crystallised if its cations' strongest Bragg peak is over half a perfect crystal's. Glassy ones have 0.15 to 0.4 of it, and some lie between.", "The hybrid's gaps of these glasses can miss those of real films by about 2 eV either way. Silica's is 9.9 eV against a measured 8.9 (Afanas'ev and Stesmans, 2000), and MgO's barriers on GaN are 2.3 eV for holes and 0.1 for electrons, against a measured 1.2 and 2.8 (Supardan and colleagues, 2019)."], "quench_ps": 13.8, "partly_crystallised": false, "strongest_bragg_peak_of_the_cations": 0.188, "barriers_ev": {"electrons": 0.566, "holes": 1.747}, "r2scan_gap_at_one_k_point_ev": 2.071, "largest_force_left_ev_angstrom": 0.268, "structure_from_learned_potential": {"lattice_angstrom": [[9.567, 5.524, 0.0], [-9.567, 5.524, 0.0], [0.0, 0.0, 53.678]], "sites_fractional": [["Ga", 0.0024, 0.5009, 0.5241], ["Ga", 0.1783, 0.8306, 0.524], ["Ga", 0.0039, 0.9991, 0.5244], ["Ga", 0.1569, 0.3305, 0.5237], ["Ga", 0.3386, 0.6655, 0.5258], ["Ga", 0.3295, 0.1695, 0.5243], ["Ga", 0.4956, 0.4916, 0.5233], ["Ga", 0.6735, 0.8335, 0.5222], ["Ga", 0.4964, 0.0014, 0.5143], ["Ga", 0.6704, 0.3346, 0.5235], ["Ga", 0.8359, 0.6678, 0.5158], ["Ga", 0.8254, 0.156, 0.5246], ["N", 0.1725, 0.6632, 0.5111], ["N", 0.3306, 0.0041, 0.5097], ["N", 0.1647, 0.1674, 0.5109], ["N", 0.3311, 0.4976, 0.5115], ["N", 0.5026, 0.8346, 0.5109], ["N", 0.5012, 0.3288, 0.5108], ["N", 0.6646, 0.662, 0.5103], ["N", 0.8382, 0.9989, 0.5104], ["N", 0.6669, 0.1669, 0.5101], ["N", 0.8358, 0.5005, 0.5102], ["N", 0.0082, 0.8319, 0.511], ["N", 0.9887, 0.3283, 0.5112], ["Ga", 0.1676, 0.6658, 0.4752], ["Ga", 0.3304, 0.001, 0.4735], ["Ga", 0.1665, 0.1674, 0.475], ["Ga", 0.3321, 0.4994, 0.4753], ["Ga", 0.4994, 0.8305, 0.4739], ["Ga", 0.4998, 0.3322, 0.4749], ["Ga", 0.6644, 0.6654, 0.4737], ["Ga", 0.835, 0.001, 0.4747], ["Ga", 0.6697, 0.1691, 0.4737], ["Ga", 0.8342, 0.4983, 0.4738], ["Ga", 0.0033, 0.8357, 0.4742], ["Ga", 0.9987, 0.3326, 0.4751], ["N", 0.0, 0.5, 0.4624], ["N", 0.1667, 0.8333, 0.4624], ["N", 0.0, 0.0, 0.4624], ["N", 0.1667, 0.3333, 0.4624], ["N", 0.3333, 0.6667, 0.4624], ["N", 0.3333, 0.1667, 0.4624], ["N", 0.5, 0.5, 0.4624], ["N", 0.6667, 0.8333, 0.4624], ["N", 0.5, 0.0, 0.4624], ["N", 0.6667, 0.3333, 0.4624], ["N", 0.8333, 0.6667, 0.4624], ["N", 0.8333, 0.1667, 0.4624], ["Ga", 0.0, 0.5, 0.4259], ["Ga", 0.1667, 0.8333, 0.4259], ["Ga", 0.0, 0.0, 0.4259], ["Ga", 0.1667, 0.3333, 0.4259], ["Ga", 0.3333, 0.6667, 0.4259], ["Ga", 0.3333, 0.1667, 0.4259], ["Ga", 0.5, 0.5, 0.4259], ["Ga", 0.6667, 0.8333, 0.4259], ["Ga", 0.5, 0.0, 0.4259], ["Ga", 0.6667, 0.3333, 0.4259], ["Ga", 0.8333, 0.6667, 0.4259], ["Ga", 0.8333, 0.1667, 0.4259], ["N", 0.1667, 0.6667, 0.414], ["N", 0.3333, 1.0, 0.414], ["N", 0.1667, 0.1667, 0.414], ["N", 0.3333, 0.5, 0.414], ["N", 0.5, 0.8333, 0.414], ["N", 0.5, 0.3333, 0.414], ["N", 0.6667, 0.6667, 0.414], ["N", 0.8333, 1.0, 0.414], ["N", 0.6667, 0.1667, 0.414], ["N", 0.8333, 0.5, 0.414], ["N", 0.0, 0.8333, 0.414], ["N", 1.0, 0.3333, 0.414], ["Ga", 0.1667, 0.6667, 0.3776], ["Ga", 0.3333, 1.0, 0.3776], ["Ga", 0.1667, 0.1667, 0.3776], ["Ga", 0.3333, 0.5, 0.3776], ["Ga", 0.5, 0.8333, 0.3776], ["Ga", 0.5, 0.3333, 0.3776], ["Ga", 0.6667, 0.6667, 0.3776], ["Ga", 0.8333, 1.0, 0.3776], ["Ga", 0.6667, 0.1667, 0.3776], ["Ga", 0.8333, 0.5, 0.3776], ["Ga", 0.0, 0.8333, 0.3776], ["Ga", 1.0, 0.3333, 0.3776], ["N", 0.0, 0.5, 0.3656], ["N", 0.1667, 0.8333, 0.3656], ["N", 0.0, 0.0, 0.3656], ["N", 0.1667, 0.3333, 0.3656], ["N", 0.3333, 0.6667, 0.3656], ["N", 0.3333, 0.1667, 0.3656], ["N", 0.5, 0.5, 0.3656], ["N", 0.6667, 0.8333, 0.3656], ["N", 0.5, 0.0, 0.3656], ["N", 0.6667, 0.3333, 0.3656], ["N", 0.8333, 0.6667, 0.3656], ["N", 0.8333, 0.1667, 0.3656], ["Ga", 0.0, 0.5, 0.3292], ["Ga", 0.1667, 0.8333, 0.3292], ["Ga", 0.0, 0.0, 0.3292], ["Ga", 0.1667, 0.3333, 0.3292], ["Ga", 0.3333, 0.6667, 0.3292], ["Ga", 0.3333, 0.1667, 0.3292], ["Ga", 0.5, 0.5, 0.3292], ["Ga", 0.6667, 0.8333, 0.3292], ["Ga", 0.5, 0.0, 0.3292], ["Ga", 0.6667, 0.3333, 0.3292], ["Ga", 0.8333, 0.6667, 0.3292], ["Ga", 0.8333, 0.1667, 0.3292], ["N", 0.1667, 0.6667, 0.3172], ["N", 0.3333, 1.0, 0.3172], ["N", 0.1667, 0.1667, 0.3172], ["N", 0.3333, 0.5, 0.3172], ["N", 0.5, 0.8333, 0.3172], ["N", 0.5, 0.3333, 0.3172], ["N", 0.6667, 0.6667, 0.3172], ["N", 0.8333, 1.0, 0.3172], ["N", 0.6667, 0.1667, 0.3172], ["N", 0.8333, 0.5, 0.3172], ["N", 0.0, 0.8333, 0.3172], ["N", 1.0, 0.3333, 0.3172], ["H", 0.3333, 1.0, 0.2982], ["H", 0.1667, 0.1667, 0.2982], ["H", 0.3333, 0.5, 0.2982], ["H", 0.5, 0.8333, 0.2982], ["H", 0.6667, 0.6667, 0.2982], ["H", 0.6667, 0.1667, 0.2982], ["H", 0.8333, 0.5, 0.2982], ["H", 0.0, 0.8333, 0.2982], ["H", 1.0, 0.3333, 0.2982], ["Ga", 0.9763, 0.485, 0.0], ["Ga", 0.1749, 0.8356, 0.9968], ["Ga", 0.998, 0.9942, 0.9989], ["Ga", 0.1612, 0.328, 0.0], ["Ga", 0.323, 0.6499, 0.9967], ["Ga", 0.3314, 0.1738, 0.9986], ["Ga", 0.5216, 0.5063, 0.9986], ["Ga", 0.6597, 0.8455, 0.9993], ["Ga", 0.4964, 0.0071, 0.0011], ["Ga", 0.6814, 0.3332, 0.0012], ["Ga", 0.8445, 0.6749, 0.9999], ["Ga", 0.8377, 0.1692, 0.0092], ["N", 0.1568, 0.6553, 0.009], ["N", 0.3302, 0.0055, 0.012], ["N", 0.1609, 0.1634, 0.0122], ["N", 0.3396, 0.4938, 0.0104], ["N", 0.4853, 0.8292, 0.0111], ["N", 0.5093, 0.3328, 0.011], ["N", 0.676, 0.6824, 0.011], ["N", 0.833, 0.9995, 0.0129], ["N", 0.6678, 0.1641, 0.0144], ["N", 0.8298, 0.5068, 0.0143], ["N", 0.011, 0.8368, 0.012], ["N", 0.0019, 0.3378, 0.014], ["Ga", 0.1658, 0.6661, 0.0467], ["Ga", 0.3313, 0.0004, 0.0479], ["Ga", 0.1659, 0.1657, 0.048], ["Ga", 0.3351, 0.4999, 0.0472], ["Ga", 0.4973, 0.8319, 0.0476], ["Ga", 0.5006, 0.3331, 0.0476], ["Ga", 0.6682, 0.6686, 0.0476], ["Ga", 0.8336, 0.9968, 0.0493], ["Ga", 0.6644, 0.1663, 0.0502], ["Ga", 0.8333, 0.5015, 0.0494], ["Ga", 0.0024, 0.8338, 0.0478], ["Ga", 0.0032, 0.3368, 0.05], ["N", 0.0, 0.5, 0.0603], ["N", 0.1667, 0.8333, 0.0603], ["N", 0.0, 0.0, 0.0603], ["N", 0.1667, 0.3333, 0.0603], ["N", 0.3333, 0.6667, 0.0603], ["N", 0.3333, 0.1667, 0.0603], ["N", 0.5, 0.5, 0.0603], ["N", 0.6667, 0.8333, 0.0603], ["N", 0.5, 0.0, 0.0603], ["N", 0.6667, 0.3333, 0.0603], ["N", 0.8333, 0.6667, 0.0603], ["N", 0.8333, 0.1667, 0.0603], ["Ga", 0.0, 0.5, 0.0968], ["Ga", 0.1667, 0.8333, 0.0968], ["Ga", 0.0, 0.0, 0.0968], ["Ga", 0.1667, 0.3333, 0.0968], ["Ga", 0.3333, 0.6667, 0.0968], ["Ga", 0.3333, 0.1667, 0.0968], ["Ga", 0.5, 0.5, 0.0968], ["Ga", 0.6667, 0.8333, 0.0968], ["Ga", 0.5, 0.0, 0.0968], ["Ga", 0.6667, 0.3333, 0.0968], ["Ga", 0.8333, 0.6667, 0.0968], ["Ga", 0.8333, 0.1667, 0.0968], ["N", 0.1667, 0.6667, 0.1087], ["N", 0.3333, 1.0, 0.1087], ["N", 0.1667, 0.1667, 0.1087], ["N", 0.3333, 0.5, 0.1087], ["N", 0.5, 0.8333, 0.1087], ["N", 0.5, 0.3333, 0.1087], ["N", 0.6667, 0.6667, 0.1087], ["N", 0.8333, 1.0, 0.1087], ["N", 0.6667, 0.1667, 0.1087], ["N", 0.8333, 0.5, 0.1087], ["N", 0.0, 0.8333, 0.1087], ["N", 1.0, 0.3333, 0.1087], ["Ga", 0.1667, 0.6667, 0.1452], ["Ga", 0.3333, 1.0, 0.1452], ["Ga", 0.1667, 0.1667, 0.1452], ["Ga", 0.3333, 0.5, 0.1452], ["Ga", 0.5, 0.8333, 0.1452], ["Ga", 0.5, 0.3333, 0.1452], ["Ga", 0.6667, 0.6667, 0.1452], ["Ga", 0.8333, 1.0, 0.1452], ["Ga", 0.6667, 0.1667, 0.1452], ["Ga", 0.8333, 0.5, 0.1452], ["Ga", 0.0, 0.8333, 0.1452], ["Ga", 1.0, 0.3333, 0.1452], ["N", 0.0, 0.5, 0.1571], ["N", 0.1667, 0.8333, 0.1571], ["N", 0.0, 0.0, 0.1571], ["N", 0.1667, 0.3333, 0.1571], ["N", 0.3333, 0.6667, 0.1571], ["N", 0.3333, 0.1667, 0.1571], ["N", 0.5, 0.5, 0.1571], ["N", 0.6667, 0.8333, 0.1571], ["N", 0.5, 0.0, 0.1571], ["N", 0.6667, 0.3333, 0.1571], ["N", 0.8333, 0.6667, 0.1571], ["N", 0.8333, 0.1667, 0.1571], ["Ga", 0.0, 0.5, 0.1935], ["Ga", 0.1667, 0.8333, 0.1935], ["Ga", 0.0, 0.0, 0.1935], ["Ga", 0.1667, 0.3333, 0.1935], ["Ga", 0.3333, 0.6667, 0.1935], ["Ga", 0.3333, 0.1667, 0.1935], ["Ga", 0.5, 0.5, 0.1935], ["Ga", 0.6667, 0.8333, 0.1935], ["Ga", 0.5, 0.0, 0.1935], ["Ga", 0.6667, 0.3333, 0.1935], ["Ga", 0.8333, 0.6667, 0.1935], ["Ga", 0.8333, 0.1667, 0.1935], ["N", 0.1667, 0.6667, 0.2055], ["N", 0.3333, 1.0, 0.2055], ["N", 0.1667, 0.1667, 0.2055], ["N", 0.3333, 0.5, 0.2055], ["N", 0.5, 0.8333, 0.2055], ["N", 0.5, 0.3333, 0.2055], ["N", 0.6667, 0.6667, 0.2055], ["N", 0.8333, 1.0, 0.2055], ["N", 0.6667, 0.1667, 0.2055], ["N", 0.8333, 0.5, 0.2055], ["N", 0.0, 0.8333, 0.2055], ["N", 1.0, 0.3333, 0.2055], ["H", 0.3333, 1.0, 0.2245], ["H", 0.1667, 0.1667, 0.2245], ["H", 0.3333, 0.5, 0.2245], ["H", 0.5, 0.8333, 0.2245], ["H", 0.6667, 0.6667, 0.2245], ["H", 0.6667, 0.1667, 0.2245], ["H", 0.8333, 0.5, 0.2245], ["H", 0.0, 0.8333, 0.2245], ["H", 1.0, 0.3333, 0.2245], ["Ca", 0.6405, 0.2454, 0.8461], ["Ca", 0.2881, 0.3574, 0.5796], ["O", 0.737, 0.8793, 0.6591], ["Ca", 0.1757, 0.9629, 0.5782], ["O", 0.7742, 0.2148, 0.6618], ["O", 0.0077, 0.971, 0.5572], ["B", 0.9318, 0.0346, 0.7226], ["Ca", 0.7861, 0.4065, 0.6443], ["O", 0.6923, 0.7637, 0.7971], ["O", 0.321, 0.6227, 0.9625], ["O", 0.8528, 0.6168, 0.7636], ["O", 0.6167, 0.4784, 0.6449], ["O", 0.2646, 0.361, 0.6366], ["Ca", 0.1102, 0.1321, 0.7604], ["Ca", 0.7584, 0.0255, 0.8983], ["Ca", 0.7469, 0.7658, 0.9519], ["Ca", 0.8543, 0.9772, 0.5813], ["Ca", 0.4385, 0.8458, 0.9509], ["O", 0.0398, 0.8027, 0.8284], ["O", 0.721, 0.6224, 0.917], ["O", 0.3118, 0.0753, 0.6137], ["B", 0.7662, 0.7378, 0.9011], ["Ca", 0.2968, 0.6172, 0.6815], ["O", 0.0157, 0.7447, 0.5971], ["O", 0.8912, 0.2123, 0.9204], ["O", 0.9648, 0.482, 0.6137], ["O", 0.7534, 0.2778, 0.7258], ["O", 0.1791, 0.0195, 0.9186], ["O", 0.5226, 0.0644, 0.9688], ["Ca", 0.1786, 0.0227, 0.8168], ["O", 0.4329, 0.5498, 0.7009], ["O", 0.7941, 0.4579, 0.8639], ["Ca", 0.5362, 0.0829, 0.6709], ["O", 0.2259, 0.3472, 0.9176], ["B", 0.3919, 0.2536, 0.7545], ["O", 0.2188, 0.1607, 0.8502], ["B", 0.5862, 0.4328, 0.6205], ["O", 0.0211, 0.9795, 0.7247], ["O", 0.7739, 0.6706, 0.6982], ["O", 0.1152, 0.3181, 0.9674], ["Ca", 0.5149, 0.2885, 0.5777], ["O", 0.9009, 0.6901, 0.6607], ["Ca", 0.0723, 0.687, 0.6359], ["O", 0.3802, 0.6848, 0.5593], ["Ca", 0.7635, 0.053, 0.6341], ["O", 0.4493, 0.8459, 0.6775], ["O", 0.5012, 0.5409, 0.7834], ["Ca", 0.0499, 0.7922, 0.9382], ["Ca", 0.6072, 0.7826, 0.692], ["O", 0.6278, 0.2708, 0.9173], ["Ca", 0.694, 0.7115, 0.6335], ["O", 0.9606, 0.176, 0.6112], ["O", 0.316, 0.168, 0.5583], ["O", 0.7685, 0.7165, 0.876], ["Ca", 0.9084, 0.347, 0.6929], ["O", 0.4218, 0.195, 0.8285], ["Ca", 0.6294, 0.4752, 0.8842], ["B", 0.6104, 0.1492, 0.9061], ["Ca", 0.8939, 0.7497, 0.7975], ["B", 0.7297, 0.1971, 0.8016], ["O", 0.496, 0.0377, 0.6302], ["O", 0.7778, 0.1139, 0.5578], ["B", 0.3374, 0.5014, 0.6296], ["O", 0.8799, 0.6704, 0.9667], ["O", 0.536, 0.3382, 0.7528], ["Ca", 0.3544, 0.4314, 0.9517], ["Ca", 0.1932, 0.6622, 0.5808], ["O", 0.4562, 0.2221, 0.6871], ["Ca", 0.7547, 0.4785, 0.9451], ["B", 0.9182, 0.7828, 0.6023], ["Ca", 0.9357, 0.3084, 0.577], ["O", 0.6228, 0.7258, 0.754], ["O", 0.2486, 0.849, 0.5554], ["B", 0.8288, 0.6137, 0.6816], ["O", 0.6937, 0.3013, 0.8016], ["Ca", 0.2399, 0.1125, 0.7026], ["Ca", 0.0608, 0.376, 0.6335], ["Ca", 0.8275, 0.7545, 0.7377], ["Ca", 0.8013, 0.9926, 0.8035], ["Ca", 0.4478, 0.5118, 0.741], ["Ca", 0.1329, 0.1148, 0.6304], ["Ca", 0.7361, 0.1395, 0.9532], ["O", 0.445, 0.2881, 0.8692], ["O", 0.7007, 0.3438, 0.5566], ["O", 0.5626, 0.0252, 0.9193], ["O", 0.6239, 0.8644, 0.6059], ["Ca", 0.0876, 0.1357, 0.9428], ["O", 0.803, 0.864, 0.9119], ["Ca", 0.7785, 0.3928, 0.7631], ["O", 0.574, 0.5243, 0.9656], ["O", 0.7714, 0.1617, 0.7794], ["Ca", 0.3708, 0.0841, 0.9429], ["O", 0.9701, 0.1646, 0.7318], ["B", 0.3608, 0.2168, 0.8492], ["O", 0.4932, 0.4506, 0.6065], ["O", 0.2899, 0.5454, 0.6097], ["Ca", 0.7424, 0.0915, 0.7402], ["O", 0.956, 0.9564, 0.9661], ["O", 0.0836, 0.5105, 0.667], ["O", 0.6597, 0.3749, 0.6103], ["Ca", 0.5134, 0.3521, 0.7975], ["O", 0.8204, 0.3579, 0.9749], ["O", 0.664, 0.1554, 0.8825], ["O", 0.4885, 0.4664, 0.5566], ["O", 0.7278, 0.1296, 0.8231], ["Ca", 0.5565, 0.6514, 0.5801], ["O", 0.9727, 0.5531, 0.9215], ["Ca", 0.4253, 0.4017, 0.6685], ["Ca", 0.9457, 0.6902, 0.8622], ["O", 0.6514, 0.8911, 0.9661], ["Ca", 0.2362, 0.1964, 0.8921], ["O", 0.2308, 0.8578, 0.9635], ["O", 0.1194, 0.0862, 0.6702], ["O", 0.3104, 0.2632, 0.7359], ["O", 0.6769, 0.8279, 0.5554], ["O", 0.1195, 0.3255, 0.5568], ["Ca", 0.8611, 0.3726, 0.8961], ["B", 0.3642, 0.9899, 0.6202], ["B", 0.604, 0.6771, 0.7789], ["Ca", 0.8412, 0.5273, 0.5826], ["Ca", 0.6256, 0.3655, 0.7117], ["O", 0.3269, 0.1816, 0.7758], ["O", 0.314, 0.2107, 0.9658], ["O", 0.7803, 0.6955, 0.5953], ["O", 0.9527, 0.9029, 0.6153], ["O", 0.8089, 0.4829, 0.6858], ["Ca", 0.9218, 0.8972, 0.6776], ["O", 0.7976, 0.948, 0.7143], ["O", 0.0053, 0.5215, 0.5577], ["Ca", 0.4516, 0.8051, 0.6332], ["Ca", 0.0909, 0.436, 0.9365], ["Ca", 0.5519, 0.9197, 0.5697], ["O", 0.4327, 0.5979, 0.6466], ["O", 0.2843, 0.8428, 0.6162], ["O", 0.9954, 0.9942, 0.7913]]}, "structure_after_r2scan": {"lattice_angstrom": [[9.567, 5.524, 0.0], [-9.567, 5.524, 0.0], [0.0, 0.0, 53.678]], "sites_fractional": [["Ga", 0.0015, 0.5001, 0.5246], ["Ga", 0.1802, 0.8315, 0.5241], ["Ga", 0.0045, 0.9958, 0.524], ["Ga", 0.1539, 0.3239, 0.5242], ["Ga", 0.3356, 0.661, 0.5261], ["Ga", 0.3296, 0.1652, 0.5226], ["Ga", 0.4952, 0.4903, 0.5228], ["Ga", 0.6737, 0.8343, 0.5216], ["Ga", 0.4958, 0.0003, 0.5144], ["Ga", 0.6683, 0.3323, 0.524], ["Ga", 0.8366, 0.6673, 0.5159], ["Ga", 0.8246, 0.1552, 0.5245], ["N", 0.1714, 0.6619, 0.5116], ["N", 0.3302, 0.0002, 0.5088], ["N", 0.1636, 0.1649, 0.5106], ["N", 0.3284, 0.4939, 0.5118], ["N", 0.5, 0.8316, 0.5115], ["N", 0.5013, 0.3288, 0.5105], ["N", 0.665, 0.6621, 0.5105], ["N", 0.8389, 0.9991, 0.5104], ["N", 0.6663, 0.1659, 0.5102], ["N", 0.835, 0.4987, 0.5107], ["N", 0.0091, 0.8301, 0.5107], ["N", 0.9892, 0.3278, 0.5117], ["Ga", 0.1674, 0.6656, 0.4753], ["Ga", 0.3304, 0.0005, 0.4731], ["Ga", 0.166, 0.1673, 0.4748], ["Ga", 0.3314, 0.4986, 0.4754], ["Ga", 0.4989, 0.83, 0.4741], ["Ga", 0.5001, 0.3324, 0.4747], ["Ga", 0.6646, 0.6654, 0.4737], ["Ga", 0.8355, 0.0015, 0.4746], ["Ga", 0.6696, 0.1693, 0.4738], ["Ga", 0.8341, 0.498, 0.4741], ["Ga", 0.0035, 0.8355, 0.4741], ["Ga", 0.9988, 0.3327, 0.4754], ["N", 0.0, 0.5, 0.4624], ["N", 0.1667, 0.8333, 0.4624], ["N", 0.0, 0.0, 0.4624], ["N", 0.1667, 0.3333, 0.4624], ["N", 0.3333, 0.6667, 0.4624], ["N", 0.3333, 0.1667, 0.4624], ["N", 0.5, 0.5, 0.4624], ["N", 0.6667, 0.8333, 0.4624], ["N", 0.5, 0.0, 0.4624], ["N", 0.6667, 0.3333, 0.4624], ["N", 0.8333, 0.6667, 0.4624], ["N", 0.8333, 0.1667, 0.4624], ["Ga", 0.0, 0.5, 0.4259], ["Ga", 0.1667, 0.8333, 0.4259], ["Ga", 0.0, 0.0, 0.4259], ["Ga", 0.1667, 0.3333, 0.4259], ["Ga", 0.3333, 0.6667, 0.4259], ["Ga", 0.3333, 0.1667, 0.4259], ["Ga", 0.5, 0.5, 0.4259], ["Ga", 0.6667, 0.8333, 0.4259], ["Ga", 0.5, 0.0, 0.4259], ["Ga", 0.6667, 0.3333, 0.4259], ["Ga", 0.8333, 0.6667, 0.4259], ["Ga", 0.8333, 0.1667, 0.4259], ["N", 0.1667, 0.6667, 0.414], ["N", 0.3333, 1.0, 0.414], ["N", 0.1667, 0.1667, 0.414], ["N", 0.3333, 0.5, 0.414], ["N", 0.5, 0.8333, 0.414], ["N", 0.5, 0.3333, 0.414], ["N", 0.6667, 0.6667, 0.414], ["N", 0.8333, 1.0, 0.414], ["N", 0.6667, 0.1667, 0.414], ["N", 0.8333, 0.5, 0.414], ["N", 0.0, 0.8333, 0.414], ["N", 1.0, 0.3333, 0.414], ["Ga", 0.1667, 0.6667, 0.3776], ["Ga", 0.3333, 1.0, 0.3776], ["Ga", 0.1667, 0.1667, 0.3776], ["Ga", 0.3333, 0.5, 0.3776], ["Ga", 0.5, 0.8333, 0.3776], ["Ga", 0.5, 0.3333, 0.3776], ["Ga", 0.6667, 0.6667, 0.3776], ["Ga", 0.8333, 1.0, 0.3776], ["Ga", 0.6667, 0.1667, 0.3776], ["Ga", 0.8333, 0.5, 0.3776], ["Ga", 0.0, 0.8333, 0.3776], ["Ga", 1.0, 0.3333, 0.3776], ["N", 0.0, 0.5, 0.3656], ["N", 0.1667, 0.8333, 0.3656], ["N", 0.0, 0.0, 0.3656], ["N", 0.1667, 0.3333, 0.3656], ["N", 0.3333, 0.6667, 0.3656], ["N", 0.3333, 0.1667, 0.3656], ["N", 0.5, 0.5, 0.3656], ["N", 0.6667, 0.8333, 0.3656], ["N", 0.5, 0.0, 0.3656], ["N", 0.6667, 0.3333, 0.3656], ["N", 0.8333, 0.6667, 0.3656], ["N", 0.8333, 0.1667, 0.3656], ["Ga", 0.0, 0.5, 0.3292], ["Ga", 0.1667, 0.8333, 0.3292], ["Ga", 0.0, 0.0, 0.3292], ["Ga", 0.1667, 0.3333, 0.3292], ["Ga", 0.3333, 0.6667, 0.3292], ["Ga", 0.3333, 0.1667, 0.3292], ["Ga", 0.5, 0.5, 0.3292], ["Ga", 0.6667, 0.8333, 0.3292], ["Ga", 0.5, 0.0, 0.3292], ["Ga", 0.6667, 0.3333, 0.3292], ["Ga", 0.8333, 0.6667, 0.3292], ["Ga", 0.8333, 0.1667, 0.3292], ["N", 0.1667, 0.6667, 0.3172], ["N", 0.3333, 1.0, 0.3172], ["N", 0.1667, 0.1667, 0.3172], ["N", 0.3333, 0.5, 0.3172], ["N", 0.5, 0.8333, 0.3172], ["N", 0.5, 0.3333, 0.3172], ["N", 0.6667, 0.6667, 0.3172], ["N", 0.8333, 1.0, 0.3172], ["N", 0.6667, 0.1667, 0.3172], ["N", 0.8333, 0.5, 0.3172], ["N", 0.0, 0.8333, 0.3172], ["N", 1.0, 0.3333, 0.3172], ["H", 0.3333, 1.0, 0.2982], ["H", 0.1667, 0.1667, 0.2982], ["H", 0.3333, 0.5, 0.2982], ["H", 0.5, 0.8333, 0.2982], ["H", 0.6667, 0.6667, 0.2982], ["H", 0.6667, 0.1667, 0.2982], ["H", 0.8333, 0.5, 0.2982], ["H", 0.0, 0.8333, 0.2982], ["H", 1.0, 0.3333, 0.2982], ["Ga", 0.9793, 0.4866, 0.001], ["Ga", 0.1746, 0.8375, 0.9968], ["Ga", 0.9984, 0.9961, 0.9983], ["Ga", 0.1608, 0.3289, 0.0002], ["Ga", 0.3241, 0.651, 0.9975], ["Ga", 0.3327, 0.176, 0.9989], ["Ga", 0.518, 0.5063, 0.9994], ["Ga", 0.6602, 0.8458, 0.9989], ["Ga", 0.4966, 0.0092, 0.0013], ["Ga", 0.6808, 0.3338, 0.0015], ["Ga", 0.8437, 0.6739, 0.9996], ["Ga", 0.8375, 0.173, 0.008], ["N", 0.1584, 0.6583, 0.0091], ["N", 0.3301, 0.0063, 0.012], ["N", 0.161, 0.1643, 0.012], ["N", 0.3382, 0.4945, 0.0109], ["N", 0.4865, 0.8309, 0.0108], ["N", 0.5101, 0.3346, 0.0114], ["N", 0.6766, 0.6832, 0.011], ["N", 0.8334, 0.0025, 0.012], ["N", 0.6671, 0.165, 0.0145], ["N", 0.8309, 0.507, 0.0141], ["N", 0.0095, 0.8372, 0.0115], ["N", 0.0026, 0.3387, 0.0143], ["Ga", 0.166, 0.6666, 0.0469], ["Ga", 0.3313, 0.0007, 0.0479], ["Ga", 0.1657, 0.1657, 0.0479], ["Ga", 0.3345, 0.4996, 0.0475], ["Ga", 0.4975, 0.8323, 0.0476], ["Ga", 0.5008, 0.3332, 0.0478], ["Ga", 0.6687, 0.6691, 0.0475], ["Ga", 0.8337, 0.9976, 0.0488], ["Ga", 0.6646, 0.1663, 0.0502], ["Ga", 0.8331, 0.5016, 0.0494], ["Ga", 0.0022, 0.834, 0.0476], ["Ga", 0.0028, 0.3361, 0.0501], ["N", 0.0, 0.5, 0.0603], ["N", 0.1667, 0.8333, 0.0603], ["N", 0.0, 0.0, 0.0603], ["N", 0.1667, 0.3333, 0.0603], ["N", 0.3333, 0.6667, 0.0603], ["N", 0.3333, 0.1667, 0.0603], ["N", 0.5, 0.5, 0.0603], ["N", 0.6667, 0.8333, 0.0603], ["N", 0.5, 0.0, 0.0603], ["N", 0.6667, 0.3333, 0.0603], ["N", 0.8333, 0.6667, 0.0603], ["N", 0.8333, 0.1667, 0.0603], ["Ga", 0.0, 0.5, 0.0968], ["Ga", 0.1667, 0.8333, 0.0968], ["Ga", 0.0, 0.0, 0.0968], ["Ga", 0.1667, 0.3333, 0.0968], ["Ga", 0.3333, 0.6667, 0.0968], ["Ga", 0.3333, 0.1667, 0.0968], ["Ga", 0.5, 0.5, 0.0968], ["Ga", 0.6667, 0.8333, 0.0968], ["Ga", 0.5, 0.0, 0.0968], ["Ga", 0.6667, 0.3333, 0.0968], ["Ga", 0.8333, 0.6667, 0.0968], ["Ga", 0.8333, 0.1667, 0.0968], ["N", 0.1667, 0.6667, 0.1087], ["N", 0.3333, 1.0, 0.1087], ["N", 0.1667, 0.1667, 0.1087], ["N", 0.3333, 0.5, 0.1087], ["N", 0.5, 0.8333, 0.1087], ["N", 0.5, 0.3333, 0.1087], ["N", 0.6667, 0.6667, 0.1087], ["N", 0.8333, 1.0, 0.1087], ["N", 0.6667, 0.1667, 0.1087], ["N", 0.8333, 0.5, 0.1087], ["N", 0.0, 0.8333, 0.1087], ["N", 1.0, 0.3333, 0.1087], ["Ga", 0.1667, 0.6667, 0.1452], ["Ga", 0.3333, 1.0, 0.1452], ["Ga", 0.1667, 0.1667, 0.1452], ["Ga", 0.3333, 0.5, 0.1452], ["Ga", 0.5, 0.8333, 0.1452], ["Ga", 0.5, 0.3333, 0.1452], ["Ga", 0.6667, 0.6667, 0.1452], ["Ga", 0.8333, 1.0, 0.1452], ["Ga", 0.6667, 0.1667, 0.1452], ["Ga", 0.8333, 0.5, 0.1452], ["Ga", 0.0, 0.8333, 0.1452], ["Ga", 1.0, 0.3333, 0.1452], ["N", 0.0, 0.5, 0.1571], ["N", 0.1667, 0.8333, 0.1571], ["N", 0.0, 0.0, 0.1571], ["N", 0.1667, 0.3333, 0.1571], ["N", 0.3333, 0.6667, 0.1571], ["N", 0.3333, 0.1667, 0.1571], ["N", 0.5, 0.5, 0.1571], ["N", 0.6667, 0.8333, 0.1571], ["N", 0.5, 0.0, 0.1571], ["N", 0.6667, 0.3333, 0.1571], ["N", 0.8333, 0.6667, 0.1571], ["N", 0.8333, 0.1667, 0.1571], ["Ga", 0.0, 0.5, 0.1935], ["Ga", 0.1667, 0.8333, 0.1935], ["Ga", 0.0, 0.0, 0.1935], ["Ga", 0.1667, 0.3333, 0.1935], ["Ga", 0.3333, 0.6667, 0.1935], ["Ga", 0.3333, 0.1667, 0.1935], ["Ga", 0.5, 0.5, 0.1935], ["Ga", 0.6667, 0.8333, 0.1935], ["Ga", 0.5, 0.0, 0.1935], ["Ga", 0.6667, 0.3333, 0.1935], ["Ga", 0.8333, 0.6667, 0.1935], ["Ga", 0.8333, 0.1667, 0.1935], ["N", 0.1667, 0.6667, 0.2055], ["N", 0.3333, 1.0, 0.2055], ["N", 0.1667, 0.1667, 0.2055], ["N", 0.3333, 0.5, 0.2055], ["N", 0.5, 0.8333, 0.2055], ["N", 0.5, 0.3333, 0.2055], ["N", 0.6667, 0.6667, 0.2055], ["N", 0.8333, 1.0, 0.2055], ["N", 0.6667, 0.1667, 0.2055], ["N", 0.8333, 0.5, 0.2055], ["N", 0.0, 0.8333, 0.2055], ["N", 1.0, 0.3333, 0.2055], ["H", 0.3333, 1.0, 0.2245], ["H", 0.1667, 0.1667, 0.2245], ["H", 0.3333, 0.5, 0.2245], ["H", 0.5, 0.8333, 0.2245], ["H", 0.6667, 0.6667, 0.2245], ["H", 0.6667, 0.1667, 0.2245], ["H", 0.8333, 0.5, 0.2245], ["H", 0.0, 0.8333, 0.2245], ["H", 1.0, 0.3333, 0.2245], ["Ca", 0.6416, 0.2127, 0.8449], ["Ca", 0.2964, 0.439, 0.5784], ["O", 0.7233, 0.8779, 0.6594], ["Ca", 0.1786, 0.9683, 0.579], ["O", 0.7877, 0.2195, 0.661], ["O", 0.0019, 0.9569, 0.5565], ["B", 0.9332, 0.017, 0.7247], ["Ca", 0.7264, 0.3639, 0.6414], ["O", 0.7013, 0.7537, 0.7909], ["O", 0.316, 0.6233, 0.963], ["O", 0.8596, 0.6061, 0.7617], ["O", 0.582, 0.4683, 0.6455], ["O", 0.2391, 0.3689, 0.6377], ["Ca", 0.1215, 0.0944, 0.7607], ["Ca", 0.7357, 0.9703, 0.9002], ["Ca", 0.7229, 0.737, 0.9519], ["Ca", 0.8624, 0.986, 0.5804], ["Ca", 0.4318, 0.8454, 0.9518], ["O", 0.0354, 0.7717, 0.8287], ["O", 0.6904, 0.5801, 0.9182], ["O", 0.3311, 0.1014, 0.6134], ["B", 0.7609, 0.6931, 0.902], ["Ca", 0.2915, 0.6243, 0.6839], ["O", 0.0154, 0.7361, 0.5967], ["O", 0.8756, 0.1561, 0.9202], ["O", 0.9226, 0.4575, 0.6156], ["O", 0.7564, 0.2846, 0.7225], ["O", 0.1811, 0.0492, 0.9195], ["O", 0.5194, 0.0622, 0.9686], ["Ca", 0.1722, 0.9937, 0.8205], ["O", 0.4105, 0.5319, 0.7019], ["O", 0.8026, 0.4123, 0.8629], ["Ca", 0.5479, 0.0794, 0.6746], ["O", 0.2139, 0.3636, 0.9169], ["B", 0.4012, 0.2373, 0.7529], ["O", 0.2181, 0.1491, 0.851], ["B", 0.5577, 0.4426, 0.6202], ["O", 0.0203, 0.9586, 0.7236], ["O", 0.7558, 0.661, 0.6965], ["O", 0.1152, 0.324, 0.9676], ["Ca", 0.4931, 0.2927, 0.5766], ["O", 0.8844, 0.7037, 0.6584], ["Ca", 0.0503, 0.668, 0.6371], ["O", 0.3652, 0.6632, 0.5606], ["Ca", 0.7487, 0.0471, 0.633], ["O", 0.4516, 0.8495, 0.6824], ["O", 0.4989, 0.5242, 0.7829], ["Ca", 0.0416, 0.8447, 0.9411], ["Ca", 0.6015, 0.7673, 0.694], ["O", 0.6335, 0.2426, 0.916], ["Ca", 0.6752, 0.7057, 0.6346], ["O", 0.9463, 0.1717, 0.6113], ["O", 0.318, 0.147, 0.5557], ["O", 0.7784, 0.6676, 0.8778], ["Ca", 0.9077, 0.3739, 0.6904], ["O", 0.4201, 0.1775, 0.8296], ["Ca", 0.6442, 0.4268, 0.8869], ["B", 0.6076, 0.1175, 0.905], ["Ca", 0.8965, 0.7306, 0.7969], ["B", 0.7223, 0.1797, 0.7986], ["O", 0.5031, 0.0521, 0.6332], ["O", 0.775, 0.1155, 0.5578], ["B", 0.3089, 0.5109, 0.6323], ["O", 0.8741, 0.6661, 0.966], ["O", 0.5421, 0.3327, 0.7512], ["Ca", 0.3501, 0.4235, 0.9514], ["Ca", 0.1849, 0.6746, 0.5817], ["O", 0.4582, 0.2161, 0.6863], ["Ca", 0.7771, 0.4709, 0.9439], ["B", 0.9307, 0.7911, 0.6021], ["Ca", 0.9296, 0.3058, 0.5777], ["O", 0.607, 0.6893, 0.7498], ["O", 0.2556, 0.8517, 0.5554], ["B", 0.8116, 0.6154, 0.6779], ["O", 0.6894, 0.2855, 0.8004], ["Ca", 0.2425, 0.0936, 0.7007], ["Ca", 0.0246, 0.3609, 0.6364], ["Ca", 0.8205, 0.7355, 0.7365], ["Ca", 0.8054, 0.9821, 0.7981], ["Ca", 0.4194, 0.4836, 0.7412], ["Ca", 0.1387, 0.1308, 0.6286], ["Ca", 0.7286, 0.1288, 0.9521], ["O", 0.4432, 0.2772, 0.8701], ["O", 0.6886, 0.3419, 0.5573], ["O", 0.5508, 0.9946, 0.9187], ["O", 0.6097, 0.8576, 0.606], ["Ca", 0.0633, 0.149, 0.9403], ["O", 0.8091, 0.8248, 0.9119], ["Ca", 0.7735, 0.381, 0.7614], ["O", 0.562, 0.5246, 0.9665], ["O", 0.759, 0.1494, 0.7755], ["Ca", 0.3699, 0.0896, 0.9426], ["O", 0.9696, 0.1346, 0.7384], ["B", 0.3604, 0.2032, 0.8503], ["O", 0.4727, 0.4774, 0.6074], ["O", 0.2584, 0.5621, 0.6139], ["Ca", 0.7499, 0.0968, 0.7362], ["O", 0.9638, 0.9614, 0.9652], ["O", 0.0856, 0.5321, 0.667], ["O", 0.6352, 0.3964, 0.6079], ["Ca", 0.5087, 0.3322, 0.7977], ["O", 0.8205, 0.3496, 0.9754], ["O", 0.6607, 0.1166, 0.8817], ["O", 0.4892, 0.4741, 0.5563], ["O", 0.7241, 0.1066, 0.819], ["Ca", 0.5844, 0.6648, 0.5794], ["O", 0.9563, 0.5077, 0.9189], ["Ca", 0.3899, 0.385, 0.669], ["Ca", 0.9476, 0.6424, 0.8614], ["O", 0.6491, 0.8841, 0.9653], ["Ca", 0.2349, 0.215, 0.8917], ["O", 0.2227, 0.8627, 0.9629], ["O", 0.1254, 0.0989, 0.6695], ["O", 0.3123, 0.2389, 0.7347], ["O", 0.677, 0.8368, 0.5549], ["O", 0.1131, 0.3088, 0.5575], ["Ca", 0.876, 0.3253, 0.8947], ["B", 0.372, 0.01, 0.6219], ["B", 0.601, 0.6553, 0.7754], ["Ca", 0.8302, 0.5237, 0.5832], ["Ca", 0.6224, 0.3754, 0.7094], ["O", 0.3425, 0.16, 0.7741], ["O", 0.3227, 0.2172, 0.9663], ["O", 0.7884, 0.709, 0.5978], ["O", 0.9855, 0.9236, 0.6112], ["O", 0.7939, 0.4837, 0.6798], ["Ca", 0.918, 0.9104, 0.6768], ["O", 0.8023, 0.9435, 0.714], ["O", 0.0034, 0.5185, 0.5585], ["Ca", 0.4385, 0.8074, 0.6345], ["Ca", 0.1159, 0.4744, 0.9392], ["Ca", 0.5446, 0.9167, 0.5692], ["O", 0.41, 0.6015, 0.6492], ["O", 0.2843, 0.8643, 0.6189], ["O", 0.0033, 0.9737, 0.7928]]}, "definitions": "The barrier for holes is the channel's valence edge less the insulator's, and that for electrons is the insulator's conduction edge less the channel's. By our own rule, the glass's valence edge passes over one filled level for every 20 anions, which in oxides usually puts it 0.2 to 0.7 eV under the highest, and with nitrogen can put it further. Its conduction edge passes over up to as many empty levels that are spread over fewer than ten atoms.", "run_times": ["r²SCAN and HSE06 on the channel's crystal (4 atoms): 11 s on 16 vCPUs (Intel Xeon).", "melt, quench and vibrations of the glass with PET-MAD, 6 runs (126 atoms): 1,220 to 2,320 s each on 4 vCPUs (AMD EPYC, Intel Xeon).", "r²SCAN relaxation of the glass in the DFT code, 6 runs (126 atoms): 156 to 1,029 s each on 16 vCPUs (AMD EPYC, Intel Xeon).", "levels of the glass in the DFT code, once with HSE06 and twice with dielectric-dependent PBE0, 6 runs (126 atoms): 625 to 845 s each on 16 vCPUs (Intel Xeon).", "melt and quench of the insulator on the channel with PET-MAD, 10 runs (303 atoms): 606 to 1,333 s each on 16 vCPUs (AMD EPYC, Intel Xeon).", "r²SCAN relaxation of the stack in the DFT code, 10 runs (393 atoms): 496 to 2,220 s each on 16 vCPUs (Intel Xeon)."]}